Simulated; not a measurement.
{"formula": "PuMg3Rh4", "space_group": "P4/mmm", "property": "magnetic ground state among collinear orders", "method": {"name": "r²SCAN", "program": "dft", "known_error": "On compounds of Ce, Yb and the actinides in our tests, it told rightly whether a magnet has a net moment or is an antiferromagnet in 29 of 41, and gave moments to 30 of 43 that have no magnetic order."}, "notes": ["The moments are spins alone, and a site's is that within a sphere whose radius is about 0.4 of its atom's shortest bond.", "The values with spin–orbit coupling rest on a further run, with no atom moved and the spins started along c. All the others leave it out. A small change in an actinide's spin doesn't show that the coupling matters little.", "The polarisation is averaged over about 0.1 eV.", "A partly filled 5f shell has several states in r²SCAN, and a calculation can end in one that is up to 0.1 eV per atom above the lowest, with another gap and another ranking of the magnetic orders. In our tests, r²SCAN's volumes for metals with moments on plutonium ran from 6% too small to 10% too large.", "The moments on plutonium are the spins alone, without the orbital moment, which opposes the spin and is usually as large or larger. The real moments on plutonium, and their order, may be quite different, and in many such metals they vanish. With five 5f electrons plutonium's real moment is about 1 μB at most, and with six it is zero, so a larger spin here doesn't mean a larger real moment.", "DFT can miss strong correlation in the 5f bands of plutonium, so the real states at the Fermi level may be quite different.", "r²SCAN can give a metal moments that are too large, or that the real one lacks, and can choose the wrong order."], "caution": "Some of these results are doubtful; see the notes after them.", "structure": {"cell": {"a": 4.487, "c": 6.386}, "sites": [["Pu", "1a", 0, 0, 0], ["Mg", "1b", 0, 0, 0.5], ["Mg", "1c", 0.5, 0.5, 0], ["Mg", "1d", 0.5, 0.5, 0.5], ["Rh", "4i", 0, 0.5, 0.255]], "relaxed_in": "r²SCAN", "starting_structure": "a calculated one from the Alexandria database"}, "values": {"magnetic_order": "ferromagnetic", "kind_of_order_is_decided_in_this_method": false, "net_moment_μB_per_formula_unit": 4.09, "magnetisation_T": 0.37, "site_moments_μB": {"Pu": 4.03, "Rh": -0.1}, "spin_polarisation_at_fermi_level_percent": 34, "with_spin_orbit": {"sizes_of_spin_moments_μB": {"Pu": 3.8}, "net_spin_moment_μB_per_formula_unit": 3.86}, "without_it_on_the_same_k_points": {"sizes_of_spin_moments_μB": {"Pu": 4.04}, "net_spin_moment_μB_per_formula_unit": 4.04}, "list_of_orders": [{"order": "parallel spins", "energy_meV_per_magnetic_atom": 0}, {"order": "spins opposed in all of the Pu–Pu pairs at 4.49 Å and none at 6.39 Å", "energy_meV_per_magnetic_atom": 1.8}, {"order": "spins opposed in all of the Pu–Pu pairs at 4.49 Å and all at 6.39 Å", "energy_meV_per_magnetic_atom": 3.7}, {"order": "spins opposed in none of the Pu–Pu pairs at 4.49 Å and all at 6.39 Å", "energy_meV_per_magnetic_atom": 4.4}]}, "ground_state": {"method": "r²SCAN", "program": "dft", "energy_above_hull_meV_per_atom": 11}, "notes_on_the_results": {"notes": ["By their coarse meshes of k-points, the list's energies can be several meV off.", "The crystal lies 11 meV per atom above another structure of this formula, one built by analogy with a form of Mg₃Rh₄Bi, in space group R-3m.", "The magnetic order is undecided, since the lowest states are too close to rank with confidence. One of them has opposed spins and no net moment, and the values are for another.", "This is the lowest state found from seven collinear starts. The list's distances and energies, per Pu, are from rougher runs with fewer k-points, on the structure relaxed from parallel spins. With the full k-points, and relaxed only where that promised a gain, the best other state lies 2.0 meV per Pu higher. The list leaves out further states, from +7.8 up."]}}